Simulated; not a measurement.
{"formula": "ZrMnRu2", "space_group": "P4/mmm", "property": "electric field gradients and quadrupole couplings", "method": {"name": "r²SCAN", "program": "dft", "known_error": "In our tests on 74 crystals, none a known magnet or with a U, 83 quadrupole couplings lay typically 10% from the measured ones, but small ones can be far off, and in four salts with nearly degenerate d orbitals Fe's Mössbauer splittings were mostly 1.6 to 3 times too large."}, "notes": ["The gradients are for atoms at rest. Vzz is the tensor's principal value of largest size. A coupling is the size of eQVzz/h, for the isotope's tabulated quadrupole moment Q (Stone, IAEA, INDC(NDS)-0833, 2021).", "The gradients are those of the magnetic state, whose order, uneven filling of the orbitals or slight distortion can give a site a gradient or an asymmetry that the structure's symmetry forbids. Where it makes a site's atoms differ, the largest is given. An NQR line leaves out the hyperfine field of that order, which would split it.", "The remaining notes are on the crystal's structure and ground state.", "r²SCAN can give a metal moments that are too large, or that the real one lacks, and can choose the wrong order."], "caution": "Some of these results are doubtful; see the notes after them.", "values": {"sites": {"Zr": {"Vzz_1e21_V_per_m2": 1.13, "asymmetry": 0.0, "isotope": "91Zr", "quadrupole_coupling_size_MHz": 4.79, "highest_NQR_line_MHz": 1.44}, "Mn": {"Vzz_1e21_V_per_m2": -0.1, "asymmetry": 0.0, "Vzz_axis": "along c", "isotope": "55Mn", "quadrupole_coupling_size_MHz": 0.768, "highest_NQR_line_MHz": 0.23}, "Ru": {"Vzz_1e21_V_per_m2": -4.89, "asymmetry": 0.28, "isotope": "101Ru", "quadrupole_coupling_size_MHz": 54.4, "highest_NQR_line_MHz": 16.1}}}, "structure": {"cell": {"a": 4.392, "c": 3.204}, "sites": [["Zr", "1a", 0, 0, 0], ["Mn", "1c", 0.5, 0.5, 0], ["Ru", "2e", 0, 0.5, 0.5]], "relaxed_in": "r²SCAN", "starting_structure": "a calculated one from the Alexandria database"}, "ground_state": {"method": "r²SCAN", "program": "dft", "energy_above_hull_meV_per_atom": 14, "magnetic_order": "ferromagnetic"}, "notes_on_the_results": {"notes": ["By Löwdin's projections, Mn's d orbitals hold 5.46 electrons, and dxy + dx²−y² − (dxz + dyz)/2 − dz² is −0.01, with z along the axis of Vzz. These counts move charge from anions to cations, so they compare only between sites with like neighbours, and to about 0.03 electron. A positive imbalance makes Vzz more positive, but uneven p orbitals, which aren't counted, often outweigh it.", "At Zr and Ru, a coarser mesh of k-points may change the gradient by up to a quarter, or by 0.04 × 10²¹ V/m² where it is small."]}, "run_times": {"this_property": ["r²SCAN single point with electric field gradients, 2 runs (4 atoms, spin-polarised): 40 s (6,084 k-points) and 66 s (15,552 k-points) on 16 vCPUs (Intel Xeon).", "r²SCAN single point (4 atoms, 3,328 k-points, spin-polarised): 1.7 min on 4 vCPUs (Intel Xeon).", "Together these used 35 vCPU-minutes."]}}